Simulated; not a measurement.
{"property": "core-level binding energies and their shifts (XPS)", "surface": "amorphous HfO₂ with 6.7 OH per nm²", "species": "SiH2(NMe2)2 (bis(dimethylamino)silane), adsorbed whole. 1 of its N is bonded to 1 Hf of the surface.", "structure_from": "r²SCAN+rVV10 in our DFT code relaxed it, after a search with a learned potential. It's the lowest structure found in which the adsorbate stays whole, and its reactions, which may lead lower, weren't searched for. In that functional it lies at -1.14 eV from the clean slab and the free adsorbate.", "series": ["Core levels after adsorption of the dimethylaminosilanes on amorphous HfO₂ with 6.7 OH per nm², changing the number of amino groups", "Core levels after adsorption of the disubstituted silanes, SiH2X2, on amorphous HfO₂ with 6.7 OH per nm², changing the group X", "Core levels after adsorption of SiH2(NMe2)2 on hydroxylated amorphous oxides, changing the oxide"], "slab": "The slab was cut from a glass that the learned potential PET-MAD-S 1.6 quenched from the melt, and that r²SCAN+rVV10 relaxed to zero stress. Its lower part is held, and carries three split water molecules. That potential placed the water, and annealed the slab, and r²SCAN+rVV10 then chose among several forms. Here its cell has 63 O, 28 Hf, 28 H, Si, 4 C and 2 N in all, on 1.19 nm², which makes 0.84 of the added species per nm². This is one patch of 1.2 nm² of one glass, whose sites differ from each other and from other patches'.", "definition": "A binding energy is the energy that takes one electron out of that atom's core shell, with the other electrons relaxed and the nuclei held, as in the main line of an X-ray photoelectron spectrum (XPS). It counts from the clean face's vacuum level, with the substrate's own lines held where they are on the clean face, as spectra are aligned in practice. A measured spectrum counts from the sample's Fermi level, and so lies several eV lower, so it's the distances between the lines here, the substrate's included, that compare with one. A shift is this line less the other, so that a positive one is a higher binding energy. Its initial-state part is the change in the depth of the shell's Kohn–Sham level without a hole, and its final-state part is the rest, which is negative where the hole is better screened. Satellites, multiplets and vibrations are left out.", "method": "Plane-wave PAW DFT in VASP 6.6.1, in r²SCAN, HSE06 and PBEsol, all on that one structure, with a cutoff of 450 eV, real-space projectors, Gaussian smearing of 0.05 eV, the Γ point, and the Coulomb kernel cut off across the vacuum. The PAW files are O, Hf_sv_GW, H, Si_GW, C and N_GW. Each energy is the difference of two self-consistent total energies, with and without the hole (ΔSCF). The hole is spherical and has no spin, and the rest of the core is frozen. The runs have no spin. The electron leaves the slab. Our own classical correction turns the thin slab, with a hole in every cell, into a thick solid with one hole. It treats the hole as a charge in a layered dielectric (after Komsa and Pasquarello, Phys. Rev. Lett. 110, 095505, 2013), whose permittivity is the slab's own answer to a field in r²SCAN. With a hole the bands' fillings are held, with few or no empty bands, so VASP's warnings of too few bands and of their order are expected. The energy is minimised until a step gains under 3 meV, or for at most 16 steps (twice, if those still gain over 30), in PBEsol from the ground state's orbitals, and then in each other functional from the last one's. That aims at the state which grows out of the ground state, though where the hole pulls an empty level down, electrons can drift into it. Charges are Bader's, from critic2, and count the hole's own. They're only a rough guide to a shift, since a hole makes its atom's basin swell, and the border between two atoms of one element moves easily. So a species' gain of Bader electrons overstates what the hole draws from the slab, most of all where its atom is bonded to the surface. A bond here is a distance within about 0.4 Å of the sum of two covalent radii.", "scale": "The calculation gives only differences, so each functional is made to match one measured line of each element, which no shift depends on: Si 2p3/2 at 107.1 eV in SiH4 gas (our estimate from the 107.3 eV that Ozaki et al., 2016 give for Si 2p, which we take for the doublet's centre); N 1s at 405.52 eV in NH3 gas (as given by Jana and Herbert, 2023); C 1s at 290.84 eV in CH4 gas (as given by Wang and Chong, 2025); Hf 4f7/2 at 14.2 eV from the Fermi level in hafnium (as given by the X-Ray Data Booklet), with HSE06 made to match r²SCAN on HfCl4 gas instead; O 1s at 539.9 eV in H2O gas (as given by Ozaki et al., 2016). ", "known_errors": "Our lab check was on OH, water and small molecules on oxides, half of them on TiO₂. r²SCAN missed 14 measured shifts between two lines of one element in one sample by 0.30 eV on average, or 11% of their mean size (HSE06 by 0.31 eV and PBEsol by 0.29 eV), and by 1.1 at most, and had the right sign in 14 of the 14 of 0.2 eV or more. It missed 4 distances between lines of unlike elements by 0.34 eV on average, or 0.16% (HSE06 by 0.26 eV and PBEsol by 0.53 eV), and by 0.5 at most. That met our own marks. It had no case like this one, with such a species on this sort of substrate, so these values' errors may be larger. A transition metal's own line in a compound is less sure: r²SCAN missed 6 measured shifts of Ti, Cr, Fe and Co between gases by 0.45 eV on average, or 18% (HSE06 by 0.30 eV). The scale of Hf is set in a metallic crystal, and carries over to other materials less well. On such scales r²SCAN's binding energies of gases were off from measurements by -0.1 to +0.1 eV for Sn, -1.2 to -0.3 eV for Ti, -1.1 to -0.3 eV for Cr, +0.3 to +0.4 eV for Fe and +0.2 to +0.9 eV for Co (at most 0.3%), and no other element was tested. A distance between such a line and another element's has that error too, and shifts between like compounds should be surer. On the molecules by which we chose the PAW files, r²SCAN's shifts differed on average from those of all-electron PySCF, whose whole core relaxes, by 0.18 eV for Si (7%; 6 molecules; 0.11 eV in the final-state part alone), 0.04 eV for N (1%; 8 molecules; 0.02 eV in the final-state part alone), 0.05 eV for C (1%; 10 molecules; 0.03 eV in the final-state part alone), 0.04 eV for Hf (2%; 3 molecules; 0.25 eV in the final-state part alone) and 0.03 eV for O (2%; 8 molecules; 0.05 eV in the final-state part alone). In tests on a few insulators and semiconductors, a line moved by 0.03 eV on average and 0.16 at most with the holes twice as far apart, at the same coverage (21 holes, in PBEsol); by 0.03 eV on average and 0.10 at most with a thicker slab (9 holes, in PBEsol); by 0.01 eV on average and 0.08 at most with a finer k-mesh (15 holes, in PBEsol); by 0.03 eV on average and 0.13 at most with a cutoff of 600 eV and exact projectors (9 holes, in r²SCAN). Between our thin slabs of one compound, the distance of the substrate's own lines from each other varies by up to about 0.4 eV (0.7 in SrTiO₃). No shift of a surface species from a free molecule was checked against measurements, and such a one also has the error of the face's vacuum level. The lines are for this coverage, and include the field of the species in the other cells. In three PBEsol tests outside metals, a quarter of the coverage moved a line by 0.14 to 0.37 eV, or 14 to 27% of the species' change to the vacuum level. A line also depends on its structure: bonds 0.02 Å shorter moved one molecule's Hf 4f by 0.22 eV.", "substrate": {"about": "Its own lines are of a hole on one atom near the clean slab's middle, which is only 6 Å under its outermost atoms, moved by their initial-state shifts to the mean of that element's atoms there.", "binding_energy_eV": {"Hf 4f7/2": {"r²SCAN": 20.53, "HSE06": 20.5, "PBEsol": 20.19}, "O 1s": {"r²SCAN": 534.35, "HSE06": 534.35, "PBEsol": 534.51}}, "standard_deviation_of_those_atoms'_levels_in_r²SCAN_eV": {"Hf": 0.2, "O": 0.3}, "electronic_permittivity_in_the_slab's_middle_in_r²SCAN": 4.4, "change_of_the_vacuum_level_from_the_clean_face's_in_r²SCAN_eV": -0.18}, "lines": [{"line": "Si 2p3/2", "atom": "Si1", "which_is": "Si in SiH2(NMe2)2, bonded to 2 H and 2 N", "atoms_like_it_with_itself": 1, "bond_lengths_ang": {"H": [1.48, 1.49], "N": [1.69, 1.8]}, "height_over_the_clean_face's_outermost_heavy_atom_ang": 0.4, "binding_energy_eV": {"r²SCAN": 105.87, "HSE06": 105.93, "PBEsol": 105.75}, "shifts": [{"from": "free SiH2(NMe2)2's Si bonded to 2 H and 2 N", "eV": {"r²SCAN": -0.47, "HSE06": -0.45, "PBEsol": -0.53}, "initial-state_part_in_r²SCAN_eV": 0.54, "final-state_part_in_r²SCAN_eV": -1.01}], "in_r²SCAN": {"bader_charge_without_and_with_the_hole_e": [2.84, 2.37], "species'_gain_of_bader_electrons_with_the_hole": 0.11, "correction_for_the_hole's_images_already_included_eV": 2.92}}, {"line": "N 1s", "atom": "N2", "which_is": "N in SiH2(NMe2)2, bonded to 2 C and Si, and to Hf of the surface", "atoms_like_it_with_itself": 1, "bond_lengths_ang": {"C": [1.48, 1.48], "Si": [1.8], "surface Hf": [2.64]}, "height_over_the_clean_face's_outermost_heavy_atom_ang": -1.0, "binding_energy_eV": {"r²SCAN": 403.54, "HSE06": 403.61, "PBEsol": 403.6}, "shifts": [{"from": "free SiH2(NMe2)2's N bonded to 2 C and Si", "eV": {"r²SCAN": -0.45, "HSE06": -0.42, "PBEsol": -0.55}, "initial-state_part_in_r²SCAN_eV": 0.93, "final-state_part_in_r²SCAN_eV": -1.38}], "in_r²SCAN": {"bader_charge_without_and_with_the_hole_e": [-1.5, -1.32], "species'_gain_of_bader_electrons_with_the_hole": 0.14, "correction_for_the_hole's_images_already_included_eV": 2.76}}, {"line": "C 1s", "atom": "C3", "which_is": "C in SiH2(NMe2)2, bonded to 3 H and N", "atoms_like_it_with_itself": 4, "bond_lengths_ang": {"H": [1.09, 1.09, 1.1], "N": [1.48]}, "height_over_the_clean_face's_outermost_heavy_atom_ang": -0.6, "binding_energy_eV": {"r²SCAN": 290.14, "HSE06": 290.18, "PBEsol": 290.04}, "shifts": [{"from": "free SiH2(NMe2)2's C bonded to 3 H and N", "eV": {"r²SCAN": -1.12, "HSE06": -1.08, "PBEsol": -1.2}, "initial-state_part_in_r²SCAN_eV": 0.17, "final-state_part_in_r²SCAN_eV": -1.29}], "in_r²SCAN": {"bader_charge_without_and_with_the_hole_e": [0.23, -0.8], "species'_gain_of_bader_electrons_with_the_hole": 0.11, "range_of_the_like_atoms'_initial-state_shifts_from_this_one_eV": [-0.27, 0.12], "correction_for_the_hole's_images_already_included_eV": 2.78}}, {"line": "N 1s", "atom": "N4", "which_is": "N in SiH2(NMe2)2, bonded to 2 C and Si", "atoms_like_it_with_itself": 1, "bond_lengths_ang": {"C": [1.45, 1.45], "Si": [1.69]}, "height_over_the_clean_face's_outermost_heavy_atom_ang": 0.3, "binding_energy_eV": {"r²SCAN": 403.37, "HSE06": 403.41, "PBEsol": 403.47}, "shifts": [{"from": "free SiH2(NMe2)2's N bonded to 2 C and Si", "eV": {"r²SCAN": -0.62, "HSE06": -0.61, "PBEsol": -0.68}, "initial-state_part_in_r²SCAN_eV": 0.35, "final-state_part_in_r²SCAN_eV": -0.97}], "in_r²SCAN": {"bader_charge_without_and_with_the_hole_e": [-1.58, -1.33], "species'_gain_of_bader_electrons_with_the_hole": 0.09, "correction_for_the_hole's_images_already_included_eV": 2.94}}, {"line": "Hf 4f7/2", "atom": "Hf5", "which_is": "surface Hf bonded to 6 O, and to N of the species", "atoms_like_it_with_itself": 1, "bond_lengths_ang": {"O": [2.02, 2.06, 2.07, 2.11, 2.23, 2.29], "species N": [2.64]}, "height_over_the_clean_face's_outermost_heavy_atom_ang": -3.2, "binding_energy_eV": {"r²SCAN": 20.82, "HSE06": 20.82, "PBEsol": 20.45}, "shifts": [{"from": "the substrate's own line", "eV": {"r²SCAN": 0.29, "HSE06": 0.32, "PBEsol": 0.26}, "initial-state_part_in_r²SCAN_eV": 0.27, "final-state_part_in_r²SCAN_eV": 0.02}], "in_r²SCAN": {"bader_charge_without_and_with_the_hole_e": [2.62, 2.75], "correction_for_the_hole's_images_already_included_eV": 2.47}}], "agreement_of_the_functionals": {"shifts_whose_sign_they_agree_on": 5, "shifts_whose_sign_they_disagree_on": 0, "their_mean_span": "0.09 eV, or 16% of the shifts' mean size"}, "clean_face's_top_atoms'_binding_energies_in_r²SCAN_eV": ["Hf bonded to 6 O, 3.3 Å deep: 20.79", "Hf bonded to 7 O, 3.3 Å deep: 20.74"], "structure": {"about": "In Å, with z along the outward normal. The atoms with lines are numbered, and the rest of the species and the slab's nearest atoms follow.", "cell_ang": [[11.045, 0.0, 0.0], [-0.301, 10.819, 0.0], [0.0, 0.0, 24.0]], "atoms": ["Si1 0.00 0.00 0.00", "N2 -0.13 1.11 -1.41", "C3 -1.05 2.20 -1.00", "N4 1.18 -1.21 -0.10", "Hf5 -1.03 -0.01 -3.62", "H -1.33 -0.61 0.19", "H 0.36 0.93 1.10", "C 1.20 1.71 -1.63", "H -2.01 1.78 -0.70", "H -0.63 2.77 -0.16", "H -1.22 2.87 -1.84", "H 1.54 2.26 -0.74", "H 1.93 0.95 -1.90", "H 1.12 2.43 -2.45", "C 0.88 -2.61 -0.35", "C 2.59 -0.98 0.16", "H 1.05 -3.22 0.55", "H -0.16 -2.74 -0.66", "H 1.52 -3.00 -1.14", "H 2.78 0.08 0.36", "H 3.18 -1.29 -0.71", "H 2.93 -1.56 1.03", "O -1.99 -0.52 -5.32", "O -0.12 1.54 -4.62", "O 0.98 -0.50 -3.55", "H -6.23 -0.23 -1.48", "O -2.61 -0.36 -2.25", "O -2.42 1.73 -3.76", "O -0.74 -2.25 -4.01", "O -4.12 2.59 -1.27", "O -2.07 -3.40 -1.93", "O 1.99 2.98 -4.72", "H -4.40 2.50 -0.35", "O 0.77 -4.18 -3.28", "O 3.34 -2.38 -3.03", "O 3.62 1.05 -3.84", "H -2.75 -1.29 -2.01", "O -0.39 -6.32 -4.08", "H 3.69 4.00 -1.36", "H -2.66 -3.92 -1.35", "O -5.60 -0.31 -2.21", "Hf 1.80 0.88 -4.93", "O 2.80 4.86 -3.09", "Hf -4.09 1.16 -2.86", "Hf 1.46 -2.42 -4.16", "O -2.79 -5.75 -3.02"]}, "run_times": ["the ground state of a slab in VASP, in PBEsol and then r²SCAN and then HSE06, with its answer to a field (126 atoms): 2,287 s on 16 vCPUs (Intel Xeon).", "a core hole of a slab in VASP, in PBEsol and then r²SCAN and then HSE06, 5 runs (126 atoms): 1,257 to 1,826 s each on 16 vCPUs (Intel Xeon)."]}